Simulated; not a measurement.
{"formula": "C12H21NO4", "space_group": "P1", "property": "electric field gradients and quadrupole couplings", "method": {"name": "r²SCAN+rVV10", "program": "dft", "known_error": "In our tests on 74 crystals, 83 quadrupole couplings of various elements lay typically 10% from the measured ones, and within 25% four times in five, though small ones can be far off."}, "notes": ["The gradients are for atoms at rest. Vzz is the tensor's principal value of largest size. A coupling is the size of eQVzz/h, for the isotope's tabulated quadrupole moment Q (Stone, IAEA, INDC(NDS)-0833, 2021). A site's number counts its element's sites in the structure's order.", "Our tests had no ²H, and no ¹⁴N in a molecule. Where water or a CH₃, NH₃ or NH₄ group turns, a measured coupling is an average, and can be far smaller.", "The remaining notes are on the crystal's structure and ground state.", "In a crystal of molecules, the gap in r²SCAN+rVV10 was typically 35 to 45% narrower than by G₀W₀ in our tests."], "caution": "Some of these results are doubtful; see the notes after them.", "structure": {"cell": {"a": 5.985, "b": 10.873, "c": 11.296, "alpha": 118.14, "beta": 99.38, "gamma": 93.7}, "sites": [["C", "1a", 0, 0, 0], ["C", "1a", -0.0145, 0.4542, 0.4638], ["C", "1a", -0.0092, 0.6277, 0.707], ["C", "1a", 0.0666, 0.5826, 0.0057], ["C", "1a", 0.1324, 0.5372, 0.6086], ["C", "1a", 0.1829, 0.2956, 0.0609], ["C", "1a", 0.2435, 0.9075, 0.2078], ["C", "1a", 0.2477, 0.7763, 0.468], ["C", "1a", 0.2489, 0.4398, 0.651], ["C", "1a", 0.315, 0.1984, 0.0961], ["C", "1a", 0.33, 0.1222, 0.6777], ["C", "1a", 0.4527, 0.1149, 0.9914], ["C", "1a", 0.4709, 0.2802, 0.2384], ["C", "1a", 0.4544, 0.7333, 0.7069], ["C", "1a", 0.5008, 0.8257, 0.5487], ["C", "1a", 0.539, 0.6946, 0.4191], ["C", "1a", 0.5801, 0.1037, 0.6763], ["C", "1a", 0.6127, 0.9626, 0.5595], ["C", "1a", 0.6873, 0.5143, 0.0432], ["C", "1a", 0.7104, 0.2211, 0.6637], ["C", "1a", 0.8289, 0.6212, 0.022], ["C", "1a", 0.8362, 0.7685, 0.144], ["C", "1a", 0.9838, 0.8909, 0.1482], ["C", "1a", 0.999, 0.0268, 0.2858], ["H", "1a", 0.0526, 0.4764, 0.9188], ["H", "1a", 0.0752, 0.3454, 0.1344], ["H", "1a", 0.0765, 0.2396, 0.957], ["H", "1a", 0.0804, 0.384, 0.3917], ["H", "1a", 0.0934, 0.6919, 0.811], ["H", "1a", 0.157, 0.5834, 0.0983], ["H", "1a", 0.171, 0.6548, -0.0134], ["H", "1a", 0.1177, 0.3583, 0.6397], ["H", "1a", 0.3058, 0.3793, 0.0691], ["H", "1a", 0.2948, 0.8241, 0.2286], ["H", "1a", 0.2337, 0.0408, 0.6886], ["H", "1a", 0.2442, 0.1181, 0.5826], ["H", "1a", 0.361, 0.9383, 0.159], ["H", "1a", 0.3468, 0.4968, 0.757], ["H", "1a", 0.3451, 0.0522, 0.8885], ["H", "1a", 0.3755, 0.3402, 0.3159], ["H", "1a", 0.3207, 0.225, 0.7637], ["H", "1a", 0.3628, 0.3866, 0.5829], ["H", "1a", 0.5393, 0.0448, 0.0208], ["H", "1a", 0.5152, 0.5397, 0.0523], ["H", "1a", 0.6019, 0.3543, 0.2376], ["H", "1a", 0.5841, 0.1879, -0.0106], ["H", "1a", 0.5569, 0.2094, 0.2668], ["H", "1a", 0.5705, 0.6044, 0.4331], ["H", "1a", 0.5518, 0.9594, 0.4611], ["H", "1a", 0.6704, 0.407, 0.9578], ["H", "1a", 0.6536, 0.7145, 0.3626], ["H", "1a", 0.6866, 0.9007, 0.7542], ["H", "1a", 0.661, 0.7922, 0.1444], ["H", "1a", 0.6614, 0.1107, 0.7741], ["H", "1a", 0.6455, 0.2122, 0.5632], ["H", "1a", 0.7698, 0.5149, 0.1376], ["H", "1a", 0.6914, 0.3255, 0.7429], ["H", "1a", 0.7403, 0.6184, 0.9276], ["H", "1a", 0.7965, 0.9581, 0.569], ["H", "1a", 0.7713, 0.8309, 0.952], ["H", "1a", 0.8995, 0.7675, 0.2402], ["H", "1a", 0.8398, 0.3884, 0.4633], ["H", "1a", 0.8509, 0.5592, 0.7086], ["H", "1a", 0.893, 0.214, 0.6733], ["H", "1a", 0.9173, 0.6976, 0.6724], ["H", "1a", 0.9239, 0.5265, 0.4288], ["O", "1a", 0.0615, 0.805, 0.4833], ["O", "1a", 0.1559, 0.098, 0.1094], ["O", "1a", 0.2234, 0.0306, 0.3368], ["O", "1a", 0.306, 0.6313, 0.5959], ["O", "1a", 0.2971, 0.6738, 0.3509], ["O", "1a", 0.5004, 0.7398, 0.82], ["O", "1a", 0.8732, 0.1052, 0.3417], ["O", "1a", 0.9404, 0.0006, 0.8912], ["N", "1a", 0.5512, 0.83, 0.6791], ["N", "1a", 0.9129, 0.8977, 0.0241]], "relaxed_in": "r²SCAN+rVV10", "starting_structure": "a measured one from the Crystallography Open Database"}, "values": {"sites": {"C1": {"Vzz_1e21_V_per_m2": -2.24, "asymmetry": 0.99}, "C2": {"Vzz_1e21_V_per_m2": 0.68, "asymmetry": 0.12}, "C3": {"Vzz_1e21_V_per_m2": 0.78, "asymmetry": 0.58}, "C4": {"Vzz_1e21_V_per_m2": 0.44, "asymmetry": 0.48}, "C5": {"Vzz_1e21_V_per_m2": 5.27, "asymmetry": 0.02}, "C6": {"Vzz_1e21_V_per_m2": 0.76, "asymmetry": 0.64}, "C7": {"Vzz_1e21_V_per_m2": 4.57, "asymmetry": 0.29}, "C8": {"Vzz_1e21_V_per_m2": -3.67, "asymmetry": 0.94}, "C9": {"Vzz_1e21_V_per_m2": 0.78, "asymmetry": 0.37}, "C10": {"Vzz_1e21_V_per_m2": 5.22, "asymmetry": 0.02}, "C11": {"Vzz_1e21_V_per_m2": 0.56, "asymmetry": 0.52}, "C12": {"Vzz_1e21_V_per_m2": 0.79, "asymmetry": 0.69}, "C13": {"Vzz_1e21_V_per_m2": 0.67, "asymmetry": 0.69}, "C14": {"Vzz_1e21_V_per_m2": -2.26, "asymmetry": 0.97}, "C15": {"Vzz_1e21_V_per_m2": -1.92, "asymmetry": 0.92}, "C16": {"Vzz_1e21_V_per_m2": 4.77, "asymmetry": 0.25}, "C17": {"Vzz_1e21_V_per_m2": -0.6, "asymmetry": 0.81}, "C18": {"Vzz_1e21_V_per_m2": 1.42, "asymmetry": 0.5}, "C19": {"Vzz_1e21_V_per_m2": 0.45, "asymmetry": 0.18}, "C20": {"Vzz_1e21_V_per_m2": 0.5, "asymmetry": 0.31}, "C21": {"Vzz_1e21_V_per_m2": -0.72, "asymmetry": 0.69}, "C22": {"Vzz_1e21_V_per_m2": 1.06, "asymmetry": 0.42}, "C23": {"Vzz_1e21_V_per_m2": 1.92, "asymmetry": 0.92}, "C24": {"Vzz_1e21_V_per_m2": -3.58, "asymmetry": 0.92}, "H1": {"Vzz_1e21_V_per_m2": 2.79, "asymmetry": 0.03, "isotope": "2H", "quadrupole_coupling_size_MHz": 0.193, "highest_NQR_line_MHz": 0.146}, "H2": {"Vzz_1e21_V_per_m2": 2.8, "asymmetry": 0.04, "isotope": "2H", "quadrupole_coupling_size_MHz": 0.194, "highest_NQR_line_MHz": 0.147}, "H3": {"Vzz_1e21_V_per_m2": 2.81, "asymmetry": 0.02, "isotope": "2H", "quadrupole_coupling_size_MHz": 0.194, "highest_NQR_line_MHz": 0.147}, "H4": {"Vzz_1e21_V_per_m2": 2.84, "asymmetry": 0.04, "isotope": "2H", "quadrupole_coupling_size_MHz": 0.196, "highest_NQR_line_MHz": 0.149}, "H5": {"Vzz_1e21_V_per_m2": 2.84, "asymmetry": 0.01, "isotope": "2H", "quadrupole_coupling_size_MHz": 0.196, "highest_NQR_line_MHz": 0.148}, "H6": {"Vzz_1e21_V_per_m2": 2.74, "asymmetry": 0.02, "isotope": "2H", "quadrupole_coupling_size_MHz": 0.189, "highest_NQR_line_MHz": 0.143}, "H7": {"Vzz_1e21_V_per_m2": 2.79, "asymmetry": 0.02, "isotope": "2H", "quadrupole_coupling_size_MHz": 0.193, "highest_NQR_line_MHz": 0.146}, "H8": {"Vzz_1e21_V_per_m2": 2.81, "asymmetry": 0.04, "isotope": "2H", "quadrupole_coupling_size_MHz": 0.194, "highest_NQR_line_MHz": 0.147}, "H9": {"Vzz_1e21_V_per_m2": 2.84, "asymmetry": 0.04, "isotope": "2H", "quadrupole_coupling_size_MHz": 0.196, "highest_NQR_line_MHz": 0.149}, "H10": {"Vzz_1e21_V_per_m2": 2.72, "asymmetry": 0.06, "isotope": "2H", "quadrupole_coupling_size_MHz": 0.188, "highest_NQR_line_MHz": 0.144}, "H11": {"Vzz_1e21_V_per_m2": 2.79, "asymmetry": 0.03, "isotope": "2H", "quadrupole_coupling_size_MHz": 0.193, "highest_NQR_line_MHz": 0.146}, "H12": {"Vzz_1e21_V_per_m2": 2.77, "asymmetry": 0.02, "isotope": "2H", "quadrupole_coupling_size_MHz": 0.191, "highest_NQR_line_MHz": 0.145}, "H13": {"Vzz_1e21_V_per_m2": 2.76, "asymmetry": 0.05, "isotope": "2H", "quadrupole_coupling_size_MHz": 0.191, "highest_NQR_line_MHz": 0.145}, "H14": {"Vzz_1e21_V_per_m2": 2.83, "asymmetry": 0.03, "isotope": "2H", "quadrupole_coupling_size_MHz": 0.196, "highest_NQR_line_MHz": 0.148}, "H15": {"Vzz_1e21_V_per_m2": 2.82, "asymmetry": 0.02, "isotope": "2H", "quadrupole_coupling_size_MHz": 0.195, "highest_NQR_line_MHz": 0.147}, "H16": {"Vzz_1e21_V_per_m2": 2.83, "asymmetry": 0.03, "isotope": "2H", "quadrupole_coupling_size_MHz": 0.195, "highest_NQR_line_MHz": 0.148}, "H17": {"Vzz_1e21_V_per_m2": 2.8, "asymmetry": 0.03, "isotope": "2H", "quadrupole_coupling_size_MHz": 0.193, "highest_NQR_line_MHz": 0.147}, "H18": {"Vzz_1e21_V_per_m2": 2.8, "asymmetry": 0.04, "isotope": "2H", "quadrupole_coupling_size_MHz": 0.194, "highest_NQR_line_MHz": 0.147}, "H19": {"Vzz_1e21_V_per_m2": 2.79, "asymmetry": 0.04, "isotope": "2H", "quadrupole_coupling_size_MHz": 0.193, "highest_NQR_line_MHz": 0.146}, "H20": {"Vzz_1e21_V_per_m2": 2.8, "asymmetry": 0.03, "isotope": "2H", "quadrupole_coupling_size_MHz": 0.194, "highest_NQR_line_MHz": 0.147}, "H21": {"Vzz_1e21_V_per_m2": 2.83, "asymmetry": 0.04, "isotope": "2H", "quadrupole_coupling_size_MHz": 0.195, "highest_NQR_line_MHz": 0.148}, "H22": {"Vzz_1e21_V_per_m2": 2.82, "asymmetry": 0.03, "isotope": "2H", "quadrupole_coupling_size_MHz": 0.195, "highest_NQR_line_MHz": 0.148}, "H23": {"Vzz_1e21_V_per_m2": 2.72, "asymmetry": 0.04, "isotope": "2H", "quadrupole_coupling_size_MHz": 0.188, "highest_NQR_line_MHz": 0.143}, "H24": {"Vzz_1e21_V_per_m2": 2.75, "asymmetry": 0.05, "isotope": "2H", "quadrupole_coupling_size_MHz": 0.19, "highest_NQR_line_MHz": 0.145}, "H25": {"Vzz_1e21_V_per_m2": 2.71, "asymmetry": 0.06, "isotope": "2H", "quadrupole_coupling_size_MHz": 0.187, "highest_NQR_line_MHz": 0.143}, "H26": {"Vzz_1e21_V_per_m2": 2.81, "asymmetry": 0.03, "isotope": "2H", "quadrupole_coupling_size_MHz": 0.194, "highest_NQR_line_MHz": 0.147}, "H27": {"Vzz_1e21_V_per_m2": 2.76, "asymmetry": 0.04, "isotope": "2H", "quadrupole_coupling_size_MHz": 0.191, "highest_NQR_line_MHz": 0.145}, "H28": {"Vzz_1e21_V_per_m2": 2.92, "asymmetry": 0.23, "isotope": "2H", "quadrupole_coupling_size_MHz": 0.202, "highest_NQR_line_MHz": 0.163}, "H29": {"Vzz_1e21_V_per_m2": 2.72, "asymmetry": 0.04, "isotope": "2H", "quadrupole_coupling_size_MHz": 0.188, "highest_NQR_line_MHz": 0.143}, "H30": {"Vzz_1e21_V_per_m2": 2.66, "asymmetry": 0.02, "isotope": "2H", "quadrupole_coupling_size_MHz": 0.184, "highest_NQR_line_MHz": 0.139}, "H31": {"Vzz_1e21_V_per_m2": 2.76, "asymmetry": 0.03, "isotope": "2H", "quadrupole_coupling_size_MHz": 0.19, "highest_NQR_line_MHz": 0.144}, "H32": {"Vzz_1e21_V_per_m2": 2.76, "asymmetry": 0.03, "isotope": "2H", "quadrupole_coupling_size_MHz": 0.191, "highest_NQR_line_MHz": 0.144}, "H33": {"Vzz_1e21_V_per_m2": 2.83, "asymmetry": 0.03, "isotope": "2H", "quadrupole_coupling_size_MHz": 0.195, "highest_NQR_line_MHz": 0.148}, "H34": {"Vzz_1e21_V_per_m2": 2.64, "asymmetry": 0.02, "isotope": "2H", "quadrupole_coupling_size_MHz": 0.182, "highest_NQR_line_MHz": 0.138}, "H35": {"Vzz_1e21_V_per_m2": 2.64, "asymmetry": 0.04, "isotope": "2H", "quadrupole_coupling_size_MHz": 0.182, "highest_NQR_line_MHz": 0.139}, "H36": {"Vzz_1e21_V_per_m2": 2.97, "asymmetry": 0.23, "isotope": "2H", "quadrupole_coupling_size_MHz": 0.205, "highest_NQR_line_MHz": 0.166}, "H37": {"Vzz_1e21_V_per_m2": 2.62, "asymmetry": 0.05, "isotope": "2H", "quadrupole_coupling_size_MHz": 0.181, "highest_NQR_line_MHz": 0.138}, "H38": {"Vzz_1e21_V_per_m2": 2.82, "asymmetry": 0.04, "isotope": "2H", "quadrupole_coupling_size_MHz": 0.195, "highest_NQR_line_MHz": 0.148}, "H39": {"Vzz_1e21_V_per_m2": 2.8, "asymmetry": 0.03, "isotope": "2H", "quadrupole_coupling_size_MHz": 0.194, "highest_NQR_line_MHz": 0.147}, "H40": {"Vzz_1e21_V_per_m2": 2.8, "asymmetry": 0.04, "isotope": "2H", "quadrupole_coupling_size_MHz": 0.194, "highest_NQR_line_MHz": 0.147}, "H41": {"Vzz_1e21_V_per_m2": 2.78, "asymmetry": 0.03, "isotope": "2H", "quadrupole_coupling_size_MHz": 0.192, "highest_NQR_line_MHz": 0.145}, "H42": {"Vzz_1e21_V_per_m2": 2.8, "asymmetry": 0.03, "isotope": "2H", "quadrupole_coupling_size_MHz": 0.194, "highest_NQR_line_MHz": 0.147}, "O1": {"Vzz_1e21_V_per_m2": -12.5, "asymmetry": 0.02, "isotope": "17O", "quadrupole_coupling_size_MHz": 7.75, "highest_NQR_line_MHz": 2.33}, "O2": {"Vzz_1e21_V_per_m2": 16.1, "asymmetry": 0.51, "isotope": "17O", "quadrupole_coupling_size_MHz": 9.97, "highest_NQR_line_MHz": 2.86}, "O3": {"Vzz_1e21_V_per_m2": 13.7, "asymmetry": 0.6, "isotope": "17O", "quadrupole_coupling_size_MHz": 8.47, "highest_NQR_line_MHz": 2.39}, "O4": {"Vzz_1e21_V_per_m2": 16.1, "asymmetry": 0.52, "isotope": "17O", "quadrupole_coupling_size_MHz": 9.96, "highest_NQR_line_MHz": 2.85}, "O5": {"Vzz_1e21_V_per_m2": 13.1, "asymmetry": 0.66, "isotope": "17O", "quadrupole_coupling_size_MHz": 8.14, "highest_NQR_line_MHz": 2.28}, "O6": {"Vzz_1e21_V_per_m2": -12.8, "asymmetry": 0.67, "isotope": "17O", "quadrupole_coupling_size_MHz": 7.9, "highest_NQR_line_MHz": 2.21}, "O7": {"Vzz_1e21_V_per_m2": -12.5, "asymmetry": 0.08, "isotope": "17O", "quadrupole_coupling_size_MHz": 7.72, "highest_NQR_line_MHz": 2.31}, "O8": {"Vzz_1e21_V_per_m2": -12.8, "asymmetry": 0.64, "isotope": "17O", "quadrupole_coupling_size_MHz": 7.89, "highest_NQR_line_MHz": 2.22}, "N1": {"Vzz_1e21_V_per_m2": -8.77, "asymmetry": 0.43, "Vzz_axis": "at 87° to the line to its nearest atom, an H", "isotope": "14N", "quadrupole_coupling_size_MHz": 4.34, "highest_NQR_line_MHz": 3.72}, "N2": {"Vzz_1e21_V_per_m2": -8.96, "asymmetry": 0.4, "Vzz_axis": "at 87° to the line to its nearest atom, an H", "isotope": "14N", "quadrupole_coupling_size_MHz": 4.43, "highest_NQR_line_MHz": 3.76}}}, "ground_state": {"method": "r²SCAN+rVV10", "program": "dft", "energy_above_hull_meV_per_atom": 133, "magnetic_order": "none"}, "notes_on_the_results": {"notes": ["By Löwdin's projections, N1's p orbital along the axis of Vzz holds 1.65 electrons, and the two across it 1.23 each on average; N2's p orbital along the axis of Vzz holds 1.66 electrons, and the two across it 1.23 each on average. These counts move charge from anions to cations, so they compare only between sites with like neighbours, and to about 0.03 electron. In our tests such counts followed large changes of a gradient, but not always those of about 10%.", "Where the asymmetry is near 1, Vzz's sign and axis say little.", "The remaining notes are on the crystal's structure and ground state.", "Its volume ends 10% smaller than in the measured structure from which it began. The calculation leaves out thermal and zero-point expansion."]}, "run_times": {"this_property": ["r²SCAN+rVV10 single point with electric field gradients (76 atoms, 72 k-points): 37 s on 16 vCPUs (AMD EPYC).", "r²SCAN+rVV10 single point (76 atoms, 72 k-points): 86 s on 16 vCPUs (AMD EPYC).", "Together these used 33 vCPU-minutes."]}}